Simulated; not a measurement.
{"formula": "YWN3", "space_group": "Cmcm", "property": "band gap under pressure", "method": {"name": "r²SCAN, from cells of slightly less and more volume with the shape and atoms relaxed, at 0 K", "program": "dft", "known_error": "In our tests of r²SCAN on nine mostly stiff crystals without moments, the gap's dE/d ln V was on average 1.0 eV from the measured one and its dE/dP 7 meV per GPa, though a soft crystal's error per GPa can be many times that."}, "notes": ["The slopes leave out spin–orbit coupling, which can change them.", "The remaining notes are on the crystal's structure and ground state.", "The gap in r²SCAN is typically 20 to 30% too narrow, by our tests."], "caution": "The crystal's structure or ground state is in some doubt; see the notes after the results.", "structure": {"cell": {"a": 3.434, "b": 13.166, "c": 6.029}, "sites": [["Y", "4c", 0, 0.1846, 0.25], ["W", "4c", 0, 0.429, 0.25], ["N", "4c", 0, 0.9965, 0.25], ["N", "8f", 0, 0.3404, 0.0186]], "relaxed_in": "r²SCAN", "starting_structure": "a calculated one from the Materials Project"}, "values": {"gap_slope_with_pressure_meV_per_GPa": -8.1, "gap_slope_with_log_volume_eV": 1.23, "least_direct_gap_slope_with_log_volume_eV": 2.46, "hydrostatic_bulk_modulus_GPa": 152}, "ground_state": {"method": "r²SCAN", "program": "dft", "energy_above_hull_meV_per_atom": 28, "band_gap_eV": 1.46, "band_gap_with_spin_orbit_eV": 1.43, "magnetic_order": "none"}, "notes_on_the_results": {"notes": ["With 2% less and more volume (steps of 0.02 in ln V), and the shape and atoms relaxed, the pressure changes by +3.19 and −2.88 GPa, which is a bulk modulus of 152 GPa. Each 1% of volume changes a by 0.16%, b by 0.50% and c by 0.33%.", "The r²SCAN gap changes by −27 meV when squeezed and by +22 meV when stretched, so dE/d ln V is 1.23 eV and dE/dP is −8.1 meV per GPa.", "The least direct gap changes by −51 meV when squeezed and by +48 meV when stretched, so its dE/d ln V is 2.46 eV and its dE/dP is −16.2 meV per GPa.", "The remaining notes are on the crystal's structure and ground state.", "The crystal lies 28 meV per atom above another structure of this formula, one from our own calculations in space group Pnma."]}, "run_times": {"this_property": ["r²SCAN relaxation in a fixed cell, 8 runs (10 atoms, 270 k-points): from 7 s (1 step) to 15 s (5 steps) on 16 vCPUs (AMD EPYC), summing to 81 s.", "r²SCAN single point with band energies, 3 runs (10 atoms, 80 k-points, bands at 49 k-points): 14 to 15 s each on 4 vCPUs (AMD EPYC), summing to 43 s.", "Together these used 24 vCPU-minutes."]}}